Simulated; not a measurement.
{"formula": "PuRuB4", "space_group": "Pbam", "property": "Bader charges", "method": {"name": "r²SCAN, with Bader's analysis of the density", "program": "our DFT code", "known_error": "In our tests on over 100 crystals, our DFT code's and VASP's mean charges of an element differed by 0.01 e in the median, and by about 0.3 e at most, in perchlorates, where our DFT code's match a calculation with all the electrons."}, "notes": ["A Bader charge is not an oxidation state: in a salt it's usually smaller, and in an alloy it also counts how the atoms share the space.", "Our own script averages the atoms' charges, and gives any maximum of the density on a bond between two like atoms of a non-metal or metalloid to those atoms.", "Electrons between the atoms, as in an electride, count as an atom's unless the density has a maximum there.", "The values leave out spin–orbit coupling.", "The remaining notes are on the crystal's structure and ground state.", "A partly filled 5f shell has several states in r²SCAN, and a calculation can end in one that is up to 0.1 eV per atom above the lowest, with another gap and another ranking of the magnetic orders. In our tests, r²SCAN's volumes for metals with moments on plutonium ran from 6% too small to 10% too large.", "The ground state's moments on plutonium are the spins alone, without the orbital moments that spin–orbit coupling brings. The real moments on plutonium, and their order, may be quite different, and in many such metals they vanish.", "DFT can miss strong correlation in the 5f bands of plutonium, so the real states at the Fermi level may be quite different.", "r²SCAN can give a metal moments that are too large, or that the real one lacks, and can choose the wrong order."], "structure": {"cell": {"a": 5.989, "b": 11.602, "c": 3.542}, "sites": [["Pu", "4g", 0.1273, 0.1498, 0], ["Ru", "4g", 0.1358, 0.4078, 0], ["B", "4h", 0.0257, 0.6913, 0.5], ["B", "4h", 0.113, 0.5466, 0.5], ["B", "4h", 0.1367, 0.9687, 0.5], ["B", "4h", 0.2129, 0.8144, 0.5]], "relaxed_in": "r²SCAN", "starting_structure": "a calculated one from the Materials Project"}, "values": {"mean_charges_e": {"Pu": 1.55, "Ru": 0.08, "B": -0.41}, "mean_basin_volumes_Å3": {"Pu": 16.3, "Ru": 13.4, "B": 7.9}}, "ground_state": {"method": "r²SCAN", "program": "our DFT code", "energy_above_hull_meV_per_atom": 5, "magnetic_order": "antiferromagnetic"}, "notes_on_the_results": {"notes": ["The remaining notes are on the crystal's structure and ground state.", "The crystal lies 5 meV per atom above another structure of this formula, one from the Materials Project in space group Cmmm."]}, "run_times": {"this_property": ["Our DFT code, r²SCAN single point with Bader charges (48 atoms, 180 k-points, spin-polarised): 1.9 min on 16 vCPUs (AMD EPYC)."]}}